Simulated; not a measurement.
{"formula": "CaAgGaF6", "space_group": "P-31c", "property": "effective masses", "method": {"name": "r²SCAN without spin–orbit coupling or phonons, as the bare bands' conductivity masses, averaged over each edge's carriers at 300 K", "program": "The DFT code and BoltzTraP2 26.3.1", "known_error": "We have no test on bands as narrow as its holes', whose masses depend strongly on the functional, and whose real carriers often hop as small polarons, while in our tests the electrons' masses of 12 semiconductors were 8% off HSE06's."}, "notes": ["A carrier's mass is the harmonic mean over directions.", "The distance to the next band is the least at one k-point, among the states within 0.1 eV of the edge.", "Spin–orbit coupling splits a degenerate valence top, and can make the holes' density-of-states mass lighter.", "The remaining notes are on the crystal's structure and ground state.", "r²SCAN puts Cu's and Ag's filled d levels too high, so such a compound's gap is typically 1 to 2 eV too narrow, and can close."], "structure": {"cell": {"a": 5.67, "c": 9.343}, "sites": [["Ag", "2b", 0, 0, 0], ["Ca", "2c", "1/3", "2/3", 0.25], ["Ga", "2d", "2/3", "1/3", 0.25], ["F", "12i", 0.048, 0.3937, 0.6379]], "relaxed_in": "r²SCAN", "starting_structure": "a calculated one from the Alexandria database"}, "values": {"electron_mass_mₑ": 0.56, "electron_masses_by_direction_mₑ": {"in the ab plane": 0.55, "along c": 0.57}, "electron_density_of_states_mass_mₑ": 0.55, "effective_density_of_conduction_states_at_300_K_per_cm3": 1e+19, "conduction_bottom_at": "Γ", "distance_to_the_next_conduction_band_eV": 1.57, "hole_mass_mₑ": 7.9, "hole_masses_by_direction_mₑ": {"in the ab plane": 8.6, "along c": 6.7}, "hole_density_of_states_mass_mₑ": 21, "effective_density_of_valence_states_at_300_K_per_cm3": 2.5e+21, "valence_top_at": "Γ", "distance_to_the_next_valence_band_eV": 0.0}, "ground_state": {"method": "r²SCAN", "program": "dft", "energy_above_hull_meV_per_atom": 54, "magnetic_order": "none"}, "notes_on_the_results": {"notes": ["Two bands meet at the valence top."]}, "run_times": {"this_property": ["r²SCAN single point with band energies (18 atoms, 48 k-points, bands at 40 k-points): 18 s on 4 vCPUs (AMD EPYC).", "r²SCAN single point with band energies, 4 runs (18 atoms, 48 k-points): from 11 s (bands at 49 k-points) to 25 s (bands at 320 k-points) on 16 vCPUs (AMD EPYC), summing to 68 s.", "BoltzTraP2, band interpolation and Boltzmann transport (18 atoms, 5 bands, 287 irreducible k-points): 6 s on 4 vCPUs (AMD EPYC).", "Together these used 20 vCPU-minutes."]}}